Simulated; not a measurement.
{"series": "Permittivity and gap: perovskite SrTiO₃ with 1 Al for Ti and 1 M for Ti in 4 formula units, in the lowest arrangement found, stress-free", "what_changes": "M", "about": "These values are gathered from the members' own records, and the series may have further members that aren't given here. A pair of members is compared in the methods that have both. The methods disagree on it if two put it in opposite orders, each by more than any stated margin, and it's otherwise too close to tell if one is within that margin. Signs are counted likewise. A percentage is null where the mean size is within the margin. Agreement between methods doesn't show that they're right.", "quantities": [{"quantity": "1000 over the mean static permittivity", "methods_and_checks": ["DFT in VASP at 0 K, in small ordered cells, from structures that the learned potential PET-MAD proposed. Each functional has its own relaxations. A ferroelectric cell's permittivity is that of one frozen domain. So a dopant or strain that makes it more polar can lower it here, and yet raise it at room temperature, by bringing the Curie point nearer. No such permittivity has a check against measurements. Of the checks against measurements that bear on such cells, r²SCAN+rVV10 passed 2 and missed 3, as the members' records say. It missed the check of changes with doping and alloying. A doped cell is one arrangement in one shape of cell, either of which can decide the sign of a change. Undoped SrTiO₃ is slightly ferroelectric here in r²SCAN+rVV10 and PBEsol, but not in the LDA, so a change that undoes this can raise its permittivity. The real crystal isn't polar even when cold, because of its ions' quantum motion, which is left out here."], "members": [{"member": "Nb", "note": "As the cell repeats, its added Nb and Al atoms form endless rows of sites under 4 Å apart. Its own record lists a doubt.", "r²SCAN+rVV10": 7.5, "PBEsol": 5.9, "LDA": 11.4}, {"member": "Ta", "note": "As the cell repeats, its added Ta and Al atoms form endless rows of sites under 4 Å apart. Its own record lists a doubt.", "r²SCAN+rVV10": 10.1, "PBEsol": 7.4, "LDA": 14.2}], "agreement": {"margin": 0.3, "all methods": {"on_each_member's_sign": {"agree": 2, "disagree": 0}, "on_each_pair's_order": {"agree": 1, "disagree": 0}}, "PBEsol against r²SCAN+rVV10": {"on_each_member's_sign": {"agree": 2, "disagree": 0}, "on_each_pair's_order": {"agree": 1, "disagree": 0}, "mean_difference": -2.15, "mean_absolute_difference_as_percent_of_the_mean_size": 24.4, "mean_absolute_difference_in_changes_between_members_as_percent_of_their_mean_size": 42.3}, "LDA against r²SCAN+rVV10": {"on_each_member's_sign": {"agree": 2, "disagree": 0}, "on_each_pair's_order": {"agree": 1, "disagree": 0}, "mean_difference": 4.0, "mean_absolute_difference_as_percent_of_the_mean_size": 45.5, "mean_absolute_difference_in_changes_between_members_as_percent_of_their_mean_size": 7.7}}}, {"quantity": "the permittivity between fields of ±1 MV/cm along the most polarisable axis", "methods_and_checks": ["DFT in VASP at 0 K, in small ordered cells, from structures that the learned potential PET-MAD proposed. Each functional has its own relaxations. Of the checks against measurements that bear on such cells, r²SCAN+rVV10 passed none and missed 1, as the members' records say. A doped cell is one arrangement in one shape of cell, either of which can decide the sign of a change."], "members": [{"member": "Nb", "note": "As the cell repeats, its added Nb and Al atoms form endless rows of sites under 4 Å apart. Its own record lists a doubt.", "r²SCAN+rVV10": 99.5, "PBEsol": 107.0, "LDA": 78.9}, {"member": "Ta", "note": "As the cell repeats, its added Ta and Al atoms form endless rows of sites under 4 Å apart. Its own record lists a doubt.", "r²SCAN+rVV10": 99.6, "PBEsol": 109.0, "LDA": 80.6}], "agreement": {"margin": 2.4, "all methods": {"on_each_member's_sign": {"agree": 2, "disagree": 0}, "on_each_pair's_order": {"agree": 0, "disagree": 0, "too_close_to_tell": 1}}, "PBEsol against r²SCAN+rVV10": {"on_each_member's_sign": {"agree": 2, "disagree": 0}, "on_each_pair's_order": {"agree": 0, "disagree": 0, "too_close_to_tell": 1}, "mean_difference": 8.45, "mean_absolute_difference_as_percent_of_the_mean_size": 8.5, "mean_absolute_difference_in_changes_between_members_as_percent_of_their_mean_size": null}, "LDA against r²SCAN+rVV10": {"on_each_member's_sign": {"agree": 2, "disagree": 0}, "on_each_pair's_order": {"agree": 0, "disagree": 0, "too_close_to_tell": 1}, "mean_difference": -19.8, "mean_absolute_difference_as_percent_of_the_mean_size": 19.9, "mean_absolute_difference_in_changes_between_members_as_percent_of_their_mean_size": null}}}, {"quantity": "the gap, in eV", "methods_and_checks": ["DFT in VASP at 0 K, in small ordered cells, from structures that the learned potential PET-MAD proposed. Each functional has its own relaxations, but for the hybrids and any G₀W₀, which are on the r²SCAN+rVV10 structures. Of the checks against measurements that bear on such cells, HSE06 passed 1 and missed none, as the members' records say. A doped cell is one arrangement in one shape of cell, either of which can decide the sign of a change."], "members": [{"member": "Nb", "note": "As the cell repeats, its added Nb and Al atoms form endless rows of sites under 4 Å apart. Its own record lists a doubt.", "r²SCAN+rVV10": 1.9, "PBEsol": 1.58, "LDA": 1.61, "HSE06": 2.96, "dielectric-dependent hybrid": 3.1}, {"member": "Ta", "note": "As the cell repeats, its added Ta and Al atoms form endless rows of sites under 4 Å apart. Its own record lists a doubt.", "r²SCAN+rVV10": 2.16, "PBEsol": 1.82, "LDA": 1.85, "HSE06": 3.26, "dielectric-dependent hybrid": 3.46}], "agreement": {"margin": 0.02, "all methods": {"on_each_member's_sign": {"agree": 2, "disagree": 0}, "on_each_pair's_order": {"agree": 1, "disagree": 0}}, "PBEsol against r²SCAN+rVV10": {"on_each_member's_sign": {"agree": 2, "disagree": 0}, "on_each_pair's_order": {"agree": 1, "disagree": 0}, "mean_difference": -0.33, "mean_absolute_difference_as_percent_of_the_mean_size": 16.3, "mean_absolute_difference_in_changes_between_members_as_percent_of_their_mean_size": 7.7}, "LDA against r²SCAN+rVV10": {"on_each_member's_sign": {"agree": 2, "disagree": 0}, "on_each_pair's_order": {"agree": 1, "disagree": 0}, "mean_difference": -0.3, "mean_absolute_difference_as_percent_of_the_mean_size": 14.8, "mean_absolute_difference_in_changes_between_members_as_percent_of_their_mean_size": 7.7}, "HSE06 against r²SCAN+rVV10": {"on_each_member's_sign": {"agree": 2, "disagree": 0}, "on_each_pair's_order": {"agree": 1, "disagree": 0}, "mean_difference": 1.08, "mean_absolute_difference_as_percent_of_the_mean_size": 53.2, "mean_absolute_difference_in_changes_between_members_as_percent_of_their_mean_size": 15.4}, "dielectric-dependent hybrid against r²SCAN+rVV10": {"on_each_member's_sign": {"agree": 2, "disagree": 0}, "on_each_pair's_order": {"agree": 1, "disagree": 0}, "mean_difference": 1.25, "mean_absolute_difference_as_percent_of_the_mean_size": 61.6, "mean_absolute_difference_in_changes_between_members_as_percent_of_their_mean_size": 38.5}}}]}